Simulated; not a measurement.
{"formula": "Ca2Rh5SnSi2", "space_group": "P4/mbm", "property": "plasma frequency and Fermi velocity", "method": {"name": "r²SCAN", "program": "The DFT code and BoltzTraP2 26.3.1", "known_error": "In our tests on 28 metals, its plasma frequencies missed the measured ones by 13% in the median and were mostly too high, most of all in the magnets Fe and FeSn, at 1.7 and 2.6 times the measured."}, "notes": ["BoltzTraP2 interpolated the bands from 1092 irreducible k-points. The sums over the Fermi surface are at 300 K, without spin–orbit coupling. The plasma frequency is Drude's, unscreened. All electrons are taken to have one mean free path λ, which isn't calculated. Correlations that make electrons heavier are left out."], "values": {"plasma_frequency_eV": 2.94, "rms_fermi_velocity_1e5_m_per_s": 5.0, "resistivity_times_mean_free_path_1e-16_ohm_m2": 30.0, "lowest_plasma_frequency_eV": 1.93, "highest_plasma_frequency_eV": 4.3, "resistivity_times_mean_free_path_along_best_axis_1e-16_ohm_m2": 14.8, "resistivity_times_mean_free_path_along_worst_axis_1e-16_ohm_m2": 61.9}, "structure": {"cell": {"a": 9.884, "c": 3.379}, "sites": [["Ca", "4g", 0.1745, 0.6745, 0], ["Rh", "2c", 0, 0.5, 0.5], ["Rh", "8j", 0.0699, 0.2163, 0.5], ["Sn", "2a", 0, 0, 0], ["Si", "4g", 0.3767, 0.8767, 0]], "relaxed_in": "r²SCAN", "starting_structure": "a calculated one from the Alexandria database"}, "ground_state": {"method": "r²SCAN", "program": "dft", "energy_above_hull_meV_per_atom": 0, "magnetic_order": "none"}, "notes_on_the_results": {"notes": ["The plasma frequency is 1.93 eV in the ab plane and 4.30 along c, with a root mean square of 2.94. On their own k-mesh, these sums have 0.22 states per eV and atom at the Fermi level.", "The resistivity times λ is 61.9 × 10⁻¹⁶ Ω m² in the ab plane and 14.8 along c, with a harmonic mean of 30.0."]}, "run_times": {"this_property": ["r²SCAN single point with band energies, 10 runs (20 atoms, 144 k-points): from 13 s (bands at 36 k-points) to 46 s (bands at 546 k-points) on 16 vCPUs (AMD EPYC), summing to 6.0 min.", "BoltzTraP2, band interpolation and Boltzmann transport, 5 runs (20 atoms, 9 bands): from 3 s (36 irreducible k-points) to 10 s (1,092 irreducible k-points) on 4 vCPUs (AMD EPYC), summing to 24 s.", "Together these used 98 vCPU-minutes."]}}